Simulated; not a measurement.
{"formula": "Ni2MnGe", "space_group": "Fm-3m", "property": "surface energy and work function", "of": {"face": "(1 0 0)", "termination": "half a plane of Ni, with MnGe at 1.44 Å beneath it as cut"}, "method": {"name": "r²SCAN on a slab", "program": "dft", "known_error": "In our r²SCAN tests on four faces of Fe and Ni, work functions were 0.25 to 1.0 eV too low, and Fe's mean surface energy matched measurement; other magnets' are untested."}, "notes": ["The slab was started in the crystal's magnetic order, and no other was tried at the face.", "The surface stress is rough: in our test on one face of a metal, it went from 0.8 to 1.9 N/m with the mesh and the thickness.", "The moments are sizes, for each element's outermost atoms, however deep those lie. Each is within a sphere whose radius is about 0.4 of its atom's shortest bond, so a change in that bond at the face changes the value by that alone.", "The cut leaves half of one plane on each side, and a face that ends in a whole plane can have very different values.", "The cut breaks 24.1 Ni–Ge (2.50 Å), 24.1 Ni–Mn (2.50 Å), 24.1 Ni–Ni (2.88 Å) and 12.0 Mn–Ge (2.88 Å) bonds per nm², for the two new faces together.", "The slab is bare and stoichiometric. A learned potential (PET-OMat) chose its cut and starting positions, from which r²SCAN relaxed it. A reconstruction may have been missed, and no other thickness was tried.", "The remaining notes are on the crystal's structure and ground state.", "r²SCAN can give a metal moments that are too large, or that the real one lacks, and can choose the wrong order."], "values": {"surface_energy_J_per_m2": 1.9, "work_function_eV": 4.32, "tensile_surface_stress_averaged_over_directions_N_per_m": 1.1, "outer_atoms_move_out_from_slab_middle_A": {"Ni": -0.31}, "moment_within_spheres_of_topmost_atoms_μB": {"Ni": 0.43, "Mn": {"least": 3.6, "greatest": 3.99}}, "their_moment_within_spheres_in_the_crystal_μB": {"Ni": 0.31, "Mn": 3.68}}, "structure": {"cell": {"a": 5.767}, "sites": [["Ni", "8c", 0.25, 0.25, 0.25], ["Mn", "4a", 0, 0, 0], ["Ge", "4b", 0.5, 0.5, 0.5]], "relaxed_in": "r²SCAN", "starting_structure": "a calculated one from the Materials Project", "slab": {"atoms": 32, "thickness_A": 11.5, "surface_cell": {"a": 4.08, "b": 8.16, "gamma": 90.0}}}, "ground_state": {"method": "r²SCAN", "program": "dft", "energy_above_hull_meV_per_atom": 24, "magnetic_order": "ferromagnetic"}, "notes_on_the_results": {"notes": ["Another cut of this face gives 1.83 J/m², as the mean of its two sides."]}, "run_times": {"this_property": ["The learned potential PET-OMat, first guess at the structure, which DFT may not use (4 atoms): 9 s on 4 vCPUs (Intel Xeon).", "The learned potential PET-OMat, screening and relaxations of candidate slabs, 3 runs (at most 96 atoms): from 23 s (1 face) to 60 s (7 faces) on 16 vCPUs, summing to 1.9 min.", "r²SCAN relaxation in a fixed cell, 5 runs (spin-polarised, cell with vacuum): from 22 s (16 atoms, 81 k-points, 4 steps) to 1.7 min (32 atoms, 54 k-points, 5 steps) on 16 vCPUs (AMD EPYC), summing to 4.5 min.", "r²SCAN single point, 7 runs (spin-polarised): from 34 s (16 atoms, 196 k-points, cell with vacuum) to 1.8 min (32 atoms, 98 k-points, cell with vacuum) on 16 vCPUs (AMD EPYC), summing to 7.9 min.", "r²SCAN single point, 3 runs (4 atoms, spin-polarised): from 67 s (4,508 k-points) to 2.1 min (4,480 k-points) on 4 vCPUs (AMD EPYC), summing to 4.3 min.", "Together these used 4.1 vCPU-hours.", "These runs were for 5 cuts of its faces together."]}}